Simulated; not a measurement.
{"formula": "La2Ir5Ge4", "space_group": "Fmmm", "property": "relaxed structure and formation energy", "method": {"name": "r²SCAN", "program": "our DFT code", "known_error": "On alloys and other crystals with few anions or none in our tests, it missed measured formation enthalpies by 0.05 eV per atom and volumes by 1.5% on average. Its competing phases and elements may have used any of our builds. Put on one zero, their energies agreed within 0.13 meV per atom in nine of ten, but about one magnetic run in fifty ended in another state."}, "notes": ["A learned potential took the relaxation's first steps, and DFT finished it. No distortion of lower symmetry was looked for, except any that an order of spins or orbitals brings, so the crystal may be unstable against one.", "The values with spin–orbit coupling rest on a further run, with no atom moved. All the others leave it out. In our tests on six compounds, our DFT code and VASP differed by 0.01 eV per atom on average in the coupling's effect on the formation energy.", "The hull is built from a list of measured and predicted phases of these elements, in the same method. Most of those were relaxed by a learned potential and then loosely by DFT, which in a few left the potential's cell as it was.", "In our tests the cohesive energies of 22 transition metals missed by 0.4 eV per atom on average, and a compound carries its elements' errors in proportion.", "The states at the Fermi level are averaged over about 0.1 eV.", "A label such as Ir1 counts that element's sites, in the structure's order.", "The formation energy is relative to double hcp La, fcc Ir and diamond Ge.", "Our list of phases has no other structure of this formula, so none was compared."], "values": {"formation_energy_eV_per_atom": -0.724, "energy_above_hull_meV_per_atom": 71, "cohesive_energy_eV_per_atom": 6.09, "band_gap_eV": 0.0, "states_at_fermi_level_per_eV_per_atom": 0.43, "unenhanced_sommerfeld_coefficient_mJ_per_K2_per_mol_of_atoms": 1.02, "density_g_per_cm3": 12.23, "volume_Å3_per_atom": 18.88, "magnetic_order": "none", "formation_energy_with_spin_orbit_eV_per_atom": -0.704, "band_gap_with_spin_orbit_eV": 0.0, "states_at_fermi_level_with_spin_orbit_per_eV_per_atom": 0.45, "dimensions_of_bonding": 3, "is_polar": false, "nearest_neighbours_Å": {"Ir–Ge": 2.45, "La–Ge": 3.27}, "neighbours": {"La": "8 Ge (4 at 3.27, 2 at 3.35 and 2 at 3.94 Å), 10 Ir (4 at 3.38, 2 at 3.41 and 4 at 3.42 Å) and 1 La at 3.76 Å", "Ir1": "4 Ge at 2.48 Å, 4 Ir at 2.85 Å and 4 La at 3.41 Å", "Ir2": "4 Ge at 2.53 Å, 4 Ir at 2.85 Å and 4 La at 3.42 Å", "Ir3": "4 Ge at 2.45 Å, 2 Ir at 2.85 Å and 4 La at 3.38 Å", "Ge": "5 Ir (2 at 2.45, 1 at 2.48 and 2 at 2.53 Å), 4 Ge (1 at 3.20, 2 at 3.34 and 1 at 3.79 Å) and 4 La (2 at 3.27, 1 at 3.35 and 1 at 3.94 Å)"}, "lowest_mixture_of_other_formulas": [{"formula": "LaIr2Ge2", "space_group": "P4/nmm", "share_of_atoms": 0.556, "formation_energy_eV_per_atom": -0.869, "structure_is_from": "the Materials Project"}, {"formula": "La5Ir19Ge12", "space_group": "P-62m", "share_of_atoms": 0.364, "formation_energy_eV_per_atom": -0.664, "structure_is_by_analogy": true}, {"formula": "LaIr2Ge", "space_group": "I4_1/amd", "share_of_atoms": 0.081, "formation_energy_eV_per_atom": -0.871, "structure_is_by_analogy": true}], "energy_above_that_mixture_meV_per_atom": 71}, "structure": {"cell": {"a": 5.695, "b": 9.897, "c": 14.738}, "sites": [["La", "8i", 0, 0, 0.3725], ["Ir", "4a", 0, 0, 0], ["Ir", "8e", 0.25, 0.25, 0], ["Ir", "8f", 0.25, 0.25, 0.25], ["Ge", "16m", 0, 0.1615, 0.1285]], "relaxed_in": "r²SCAN", "before_relaxation": {"source": "a calculated one from the Alexandria database", "space_group": "Fmmm", "cell": {"a": 5.722, "b": 9.898, "c": 14.944}, "sites": [["La", "8i", 0, 0, 0.3737], ["Ir", "4a", 0, 0, 0], ["Ir", "8e", 0.25, 0.25, 0], ["Ir", "8f", 0.25, 0.25, 0.25], ["Ge", "16m", 0, 0.1603, 0.129]]}}, "notes_on_the_results": {"notes": ["No lower state came from starting with parallel or opposed spins."]}, "run_times": {"relaxation_and_ground_state": ["The learned potential PET-MAD, first guess at the structure, which DFT may not use (11 atoms): 12 s on 4 vCPUs (Intel Xeon).", "Our DFT code, r²SCAN single point, 8 runs (11 atoms): from 17 s (144 k-points, light settings) to 42 s (144 k-points, spin-polarised, light settings) on 4 vCPUs (Intel Xeon), summing to 3.5 min.", "Our DFT code, r²SCAN single point, 4 runs: from 13 s (11 atoms, 480 k-points) to 30 s (22 atoms, 96 k-points, spin-polarised, light settings) on 16 vCPUs (AMD EPYC), summing to 80 s.", "Our DFT code, r²SCAN relaxation (11 atoms, 192 k-points, 6 steps): 12 s on 16 vCPUs (AMD EPYC).", "Our DFT code, r²SCAN single point with band energies (11 atoms, 240 k-points, bands at 195 k-points): 15 s on 16 vCPUs (AMD EPYC).", "Our DFT code, r²SCAN single point with density of states (11 atoms, 5×5×5 k-mesh, 10×10×10 k-mesh for the density of states): 11 s on 16 vCPUs (AMD EPYC).", "Our DFT code, r²SCAN+SOC single point with density of states (11 atoms, 5×5×5 k-mesh, 10×10×10 k-mesh for the density of states): 35 s on 16 vCPUs (Intel Xeon).", "Together these used 56 vCPU-minutes."]}}